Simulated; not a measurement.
{"formula": "MgTi2O5", "space_group": "Cmcm", "property": "Seebeck coefficient against doping and temperature", "of": {"carriers": "electrons"}, "method": {"name": "Boltzmann equation at a constant relaxation time, on r²SCAN's bands with spin–orbit coupling", "program": "The DFT code and BoltzTraP2 26.3.1", "known_error": "In our only tests with gaps over 1 eV in r²SCAN, on three oxides and TiCoSb, whose gaps reach 2.2 eV, it fell short of all 14 measured coefficients, typically by a third. Our checks add no k-points between the lines that a note describes, so a value can occasionally be off by several times what they show, above all where many bands cross near an edge, as in a supercell."}, "notes": ["Each mass is that of one parabolic band with as many electrons and the same conductivity or Seebeck coefficient.", "While one sign of carrier conducts, the coefficient depends on how the relaxation time changes with energy, and not on its length. The second set of values has scattering in proportion to the density of states, which in doped crystals missed measurements by more, nearly always falling short, and sometimes had the wrong sign.", "Doping only moves the Fermi level in the static crystal's bands, which is crude at 10²¹ per cm³. Phonon drag and polarons are left out, and whether the crystal can be so doped or so heated isn't calculated.", "The remaining notes are on the crystal's structure and ground state.", "In a wide-gap oxide of Ti, V, Nb, Ta, Mo or W, the gap in r²SCAN is typically 0 to 15% below the measured edge of absorption, by our tests."], "caution": "Some of these results are doubtful; see the notes after them.", "values": {"net_doping_per_cm3": [1e+18, 1e+19, 1e+20, 1e+21], "seebeck_coefficient_microvolt_per_K": {"300 K": [-668, -470, -274, -94], "600 K": [-736, -538, -340, -146], "900 K": [-771, -572, -374, -177]}, "seebeck_coefficient_with_scattering_by_density_of_states_microvolt_per_K": {"300 K": [-631, -434, -244, -87], "600 K": [-718, -520, -323, -135], "900 K": [-755, -556, -358, -162]}, "seebeck_coefficient_by_axis_microvolt_per_K": {"a": {"300 K": [-669, -471, -275, -93], "600 K": [-736, -538, -340, -145], "900 K": [-771, -572, -374, -177]}, "b": {"300 K": [null, null, null, null], "600 K": [null, null, null, null], "900 K": [null, null, null, null]}, "c": {"300 K": [-667, -469, -274, -97], "600 K": [-739, -540, -342, -149], "900 K": [-772, -574, -376, -178]}}, "conductivity_over_relaxation_time_1e18_per_ohm_m_s": {"300 K": [0.013, 0.13, 1.3, 12], "600 K": [0.012, 0.12, 1.2, 12], "900 K": [0.012, 0.12, 1.2, 11]}, "conductivity_over_relaxation_time_by_axis_1e18_per_ohm_m_s": {"a": {"300 K": [0.029, 0.29, 2.9, 27], "600 K": [0.027, 0.27, 2.7, 26], "900 K": [0.025, 0.25, 2.5, 24]}, "b": {"300 K": [null, null, null, null], "600 K": [null, null, null, null], "900 K": [null, null, null, null]}, "c": {"300 K": [0.01, 0.1, 1.0, 9.6], "600 K": [0.0096, 0.096, 0.96, 9.3], "900 K": [0.0091, 0.091, 0.91, 8.8]}}, "fermi_level_above_the_conduction_band_bottom_eV": {"300 K": [-0.14, -0.08, -0.01, 0.09], "600 K": [-0.32, -0.21, -0.08, 0.07], "900 K": [-0.53, -0.35, -0.17, 0.04]}, "conductivity_mass_in_electron_masses": {"300 K": [2.2, 2.2, 2.2, 2.3], "600 K": [2.3, 2.3, 2.3, 2.4], "900 K": [2.4, 2.4, 2.4, 2.5]}, "seebeck_mass_in_electron_masses": {"300 K": [3.9, 3.9, 3.8, 3.3], "600 K": [3.3, 3.3, 3.2, 2.9], "900 K": [2.9, 2.9, 2.8, 2.6]}, "highest_power_factor_over_relaxation_time_1e10_W_per_m_K2_s": {"300 K": 13, "600 K": 26, "900 K": 35}, "doping_at_that_power_factor_per_cm3": {"300 K": 4e+20, "600 K": 7e+20, "900 K": 1e+21}, "seebeck_coefficient_at_that_power_factor_microvolt_per_K": {"300 K": -159, "600 K": -171, "900 K": -177}, "gap_of_these_bands_eV": 3.26}, "structure": {"cell": {"a": 3.728, "b": 9.724, "c": 10.015}, "sites": [["Mg", "4c", 0, 0.196, 0.25], ["Ti", "8f", 0, 0.1328, 0.5672], ["O", "4c", 0, 0.7833, 0.25], ["O", "8f", 0, 0.0465, 0.113], ["O", "8f", 0, 0.3137, 0.0623]], "relaxed_in": "r²SCAN", "starting_structure": "a calculated one from the Materials Project"}, "ground_state": {"method": "r²SCAN", "program": "dft", "energy_above_hull_meV_per_atom": 0, "magnetic_order": "none"}, "notes_on_the_results": {"notes": ["The bands have a gap of 3.26 eV, against a gap of 3.26 eV without spin–orbit coupling.", "Within 0.3 eV of their bottom, the conduction bands have minima at the zone-boundary point k = (0, 1, 0) (one valley). Here k is in the reciprocal axes of the conventional cell. Valleys with a barrier of under 15 meV between them count as one. Where two bands cross, the interpolation can make the crossing look like a valley.", "The sums count the calculated bands' states within 1.2 eV of the band edges, with BoltzTraP2's limit on the Fermi function's argument (fd._FD_XMAX) set to 60. For the second set, our script finds the mean squared velocity at each energy in bins of 0.005 meV, on up to eight randomly shifted k-meshes.", "BoltzTraP2 interpolated the bands from 799 k-points that symmetry leaves distinct, and misses further points near the edges by about 1 meV. The crystal's lattice planes lie up to 10.0 Å apart, so each k-point near a band edge was put on a line of 12 across the zone, at right angles to those planes. As a check, the sums were repeated with lines of half as many, and with a Fourier series that is smoother from one line to the next, each time with other random shifts. That changes the given tables of Seebeck coefficients and conductivities by 5% or less, with a coefficient's size taken as at least 86 μV/K and at most 500. Any that it changes by over 5%, or doesn't give, is null, as is an axis's coefficient wherever its conductivity is. So is any mass or power factor that rests on one, or itself changes by over 10%, or whose best doping isn't settled.", "The values without an axis are for grains of all orientations side by side. It can conduct under 5% as well along b as it does at best, so the coefficient there is of little use.", "The highest power factor is sought among the dopings of 10¹⁷ to 10²¹ per cm³ that give the coefficient the carriers' own sign, and leave the Fermi level within 0.5 eV of the gap. At 900 K it is still rising at one of those limits."]}, "run_times": {"this_property": ["r²SCAN+SOC single point with band energies, 6 runs (16 atoms, 48 k-points): from 44 s (bands at 56 k-points) to 4.2 min (bands at 172 k-points) on 16 vCPUs, summing to 13 min.", "BoltzTraP2, band interpolation and Boltzmann transport, 3 runs (16 atoms, 19 bands): from 36 s (564 irreducible k-points) to 38 s (799 irreducible k-points) on 4 vCPUs (AMD EPYC), summing to 1.9 min.", "BoltzTraP2, band interpolation and search for valleys (16 atoms, 19 bands, 291 irreducible k-points): 3 s on 4 vCPUs (AMD EPYC).", "Together these used 3.7 vCPU-hours."]}}